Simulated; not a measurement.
{"formula": "PrCdTl", "space_group": "P6_3/mmc", "property": "optical response and colour of a metal", "method": {"name": "r²SCAN", "program": "our DFT code", "known_error": "In our tests on 21 metals, its reflectance near 633 nm missed the measured one by 4 percentage points in the median, but by 19 to 28 in copper, TiN and AuAl₂, and in an earlier test by 38 in VN."}, "notes": ["The spectrum is that of independent particles, without local fields or spin–orbit coupling. The free electrons' damping isn't calculated, but taken as 0.1 eV. The transitions between bands are smeared by 0.1 eV, and their lifetimes, which would smooth peaks and dips, are left out.", "A reflectance is a flat surface's at normal incidence, and the colour is that of its mirror reflection in daylight. They and ε are means over polarisations. The film is free-standing and has that mean ε, and the sunlight is AM1.5G. The sphere is far smaller than the wavelength, and a value for a range is a mean over photon energy. The dip is the lowest clear local minimum from 390 to 750 nm, and its place is only rough.", "These are the figures of the magnetic order that is given, and can change much with that order. The plasma energy and colour can be far off if the moments are false. The 4f electrons of Pr are held in the core, so every transition from or to them is missing.", "The lowest plasmon is taken as the first energy at which ε₁ rises through zero with an ε₂ under 2, or under 5 if that zero is sharp. The strongest peak of energy loss can lie far higher. Over 8 eV ε₁ often grazes zero, so the plasmon can be many eV wide, and another zero could have counted. Its energy hasn't been tested against measurement.", "The remaining notes are on the crystal's structure and ground state.", "A real form can lie above another if it is made at high pressure or temperature. DFT can also misrank two forms, as r²SCAN puts rutile above anatase, and hcp Co above bcc.", "Pr is calculated as trivalent, with its 4f electrons held in the core, so their moment and levels are left out. Its PAW file is pslibrary's, regenerated with an added f projector that was set by agreement with VASP.", "The ground state's values with spin–orbit coupling are our DFT code's without it, plus the changes that VASP finds in r²SCAN, since our DFT code can't add it with our PAW files that hold 4f electrons in the core."], "caution": "The crystal's structure or ground state is in some doubt; see the notes after the results.", "values": {"unscreened_plasma_energy_of_free_electrons_eV": 3.42, "polarisation_of_plasmon_and_onset": "none, as they are those of the mean ε", "lowest_plasmon_eV": 10.5, "interband_onset_eV": null, "reflectance_percent": {"450 nm": 50, "550 nm": 50, "633 nm": 50, "650 nm": 51}, "permittivity_at_633_nm": {"ε1": 2.9, "ε2": 19}, "dip_in_reflectance": {"wavelength_nm": 460, "reflectance_percent": 50}, "interband_ε2": {"0.5 eV": 66, "0.75 eV": 28, "1 eV": 28, "1.25 eV": 26, "1.5 eV": 23, "2 eV": 19, "3 eV": 18, "5 eV": 5.8}, "colour_CIELAB": {"L*": 76, "a*": 0, "b*": 0, "C*": 0}, "sunlight_absorbed_by_an_opaque_piece_percent": 45, "daylight_through_a_10_nm_film_percent": 24, "width_of_hyperbolic_range_eV": 0.0, "absorption_of_a_small_sphere_in_water_um2_per_um3": {"400 to 700 nm": 13, "700 to 1350 nm": 5.7}, "mean_interband_ε2_from_800_to_2500_nm": 31}, "structure": {"cell": {"a": 4.972, "c": 7.659}, "sites": [["Pr", "2a", 0, 0, 0], ["Cd", "2c", "1/3", "2/3", 0.25], ["Tl", "2d", "1/3", "2/3", 0.75]], "relaxed_in": "r²SCAN", "starting_structure": "a calculated one from the Materials Project"}, "ground_state": {"method": "r²SCAN", "program": "our DFT code", "energy_above_hull_meV_per_atom": 53, "magnetic_order_without_4f_moments": "ferromagnetic", "kind_of_order_is_decided_in_this_method": false}, "notes_on_the_results": {"notes": ["The mean ε₁ first rises through zero at 0.84 eV, but with an ε₂ of 28 that is too damped to count as a plasmon. The lowest zero that is sharp, or has little loss, is the plasmon at 10.50 eV.", "Up to 8 eV, the mean ε₂ of the transitions between bands has local peaks of 67 at 0.5 eV and 2.0 at 7.3 eV. It is already over 1 at 0.3 eV, the lowest energy that is looked at, so no onset is given. A clear window, in which it stays under 1 just above the plasmon, is looked for only where the plasmon lies under 5 eV.", "At 633 nm, depending on the polarisation, it reflects 51% across c and 49% along c, a contrast of 2 points.", "The absorption of a small sphere of it in water has no strong, clear peak between 0.5 and 5 eV, but rises to 71 μm² per μm³ by 5 eV. The sphere's plasmon needs ε₁ near −3.5 and a small ε₂.", "From 0.66 eV to 1.41 eV, ε₁ is negative for one polarisation and positive for another, and that is the widest of several such stretches. But to count as hyperbolic it has to be larger in size than ε₂ in both, and no such range is 0.05 eV wide. Within that stretch it comes nearest at 0.88 eV, where ε is 16 + 28i across c and −24 + 29i along c.", "The remaining notes are on the crystal's structure and ground state.", "The crystal lies 53 meV per atom above another structure of this formula, one from OQMD in space group P6_3mc.", "DFT often gives a metal weak moments, outside its 4f shells, that the real one lacks, so this one's may not be real."]}, "run_times": {"this_property": ["Our DFT code, r²SCAN single point with independent-particle optics (6 atoms, 700 k-points, 56 empty bands, spin-polarised): 17 min on 4 vCPUs (AMD EPYC)."]}}